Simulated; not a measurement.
{"formula": "Li2CO3", "space_group": "C2/c", "property": "relaxed structure and ground state", "method": {"name": "vdW-DF2", "program": "VASP 6.6.1", "in_general": "The crystal is relaxed with density functional theory in VASP, a plane-wave PAW code, using vdW-DF2, a nonlocal van der Waals functional, with spin. DFT starts from a learned potential's guess (PET-MAD or PET-OMat) where that lies near the starting structure, and from the starting structure too where the guess goes far. A few collinear magnetic orders are tried wherever a moment survives, and the relaxation keeps the starting symmetry unless such an order lowers it. All this is at 0 K, for perfectly ordered crystals, without zero-point energy, spin–orbit coupling or a Hubbard U. VASP gives the energies, forces and stresses, and our own optimiser moves the atoms and the cell, with the stress corrected for the finite cutoff."}, "values": {"volume_Å3_per_atom": 10.07, "density_g_per_cm3": 2.03, "formation_energy_eV_per_atom": -2.107, "band_gap_eV": 5.02, "least_direct_gap_eV": 5.16, "magnetic_order": "none"}, "structure": {"cell": {"a": 8.411, "b": 5.023, "c": 6.276, "beta": 114.35}, "sites": [["Li", "8f", 0.1975, 0.0532, 0.3372], ["C", "4e", 0, 0.5676, 0.25], ["O", "4e", 0, 0.8242, 0.25], ["O", "8f", 0.1474, 0.4366, 0.3134]], "relaxed_in": "vdW-DF2", "starting_structure": "a measured one from the Crystallography Open Database", "before_relaxation": {"space_group": "C2/c", "cell": {"a": 8.353, "b": 4.974, "c": 6.189, "beta": 114.68}, "sites": [["Li", "8f", 0.1955, 0.0557, 0.3312], ["C", "4e", 0, 0.5676, 0.25], ["O", "4e", 0, 0.8231, 0.25], ["O", "8f", 0.1468, 0.4366, 0.3136]]}}, "measured": ["Measured at an unlisted temperature: a = 8.353 Å, b = 4.974 Å, c = 6.189 Å and β = 114.68° (Idemoto et al., Journal of Physics and Chemistry of Solids, 1998; COD 9009642). The relaxed volume is 3.4% larger. In the measured cell, the relaxed fractional coordinates put every atom within 0.04 Å of its measured place."], "notes_on_the_results": {"notes": ["Relaxed Li₂CO₃: space group C2/c, 12 atoms in the primitive cell, 10.07 Å³ per atom, 2.03 g/cm³", "Neighbours: Li has 4 O at 1.91 to 2.04 Å [LiO₄ tetrahedron, angles 95 to 116°]. C has 3 O (1 at 1.29 and 2 at 1.31 Å). O1 has 1 C at 1.29 Å and 2 Li at 1.91 Å. O2 has 1 C at 1.31 Å and 3 Li (1 at 1.96, 1 at 1.99 and 1 at 2.04 Å). The shortest Li–Li distance is 2.72 Å.", "Formation energy: −2.107 eV per atom, from bcc Li (space group Im-3m), graphite (space group P6_3/mmc) and O₂ molecules.", "Magnetism: no moments survive from a start with parallel spins.", "Band gap (vdW-DF2): 5.02 eV, indirect, from a point near k = (0, 0.67, 0) to a point near k = (0.27, 0, −0.1). The least direct gap is 5.16 eV, at a point near k = (0.34, 0, −0.16). Here k is in the reciprocal axes of the conventional cell."]}, "run_times": {"this_calculation": ["VASP, vdW-DF2 single point, 2 runs (12 atoms): 34 s (45 k-points, spin-polarised, light settings) and 53 s (180 k-points) on 16 vCPUs (AMD EPYC).", "The learned potential PET-OMat, finite-difference Hessian to precondition DFT's relaxation (12 atoms): 10 s on 4 vCPUs (Intel Xeon).", "VASP, vdW-DF2 relaxation (12 atoms, 45 k-points, 5 steps): 91 s on 16 vCPUs (Intel Xeon).", "VASP, vdW-DF2 single point with band energies (12 atoms, 72 k-points, bands at 184 k-points): 1.7 min on 16 vCPUs (AMD EPYC).", "Together these used 75 vCPU-minutes."]}}